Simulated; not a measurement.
{"material": "amorphous SiO₂/largely crystalline HfO₂ with an oxide layer of 50% Tc and 50% Y, at 3.6×10¹⁴ cations/cm²", "family": "thinner and thicker dipole layers between amorphous silica and largely crystalline hafnia", "design": {"dopant": "Tc", "codopant": "Y", "share": 50, "cations": 4}, "added_cations_1e14_per_cm2": {"Tc": 1.81, "Y": 1.81}, "method": "Learned potentials made this structure. NEP89 quenched the two films, and PET-MAD relaxed them, and then, with every mass set to 25 u, melted the middle of the stack at 5000 K, held it at 3200 K for 4.5 ps, cooled it to 1400 K in 9 ps and then to 100 K, and relaxed it. r²SCAN at 500 eV (PAW, Γ point, dipole correction) then relaxed it for up to 12 steps, towards 0.12 eV/Å. Atoms tagged 0 stayed where the potentials put them, and those tagged 2 moved as one body. The undoped stacks' and crystalline oxides' values were calculated beforehand in the DFT code, with the same PAW files. A threshold shift is the vacuum step of a blank, which is the same stack with a layer of HfO₂, less this stack's. In trials with Tc alone, at eight cations a cell, no chain of bonds joined the silica to the hafnia in 8 of 11 cells. The shift of such a cell is that of two separate faces with the oxide between them, and not of a bonded gate stack. The blank's layer has as many cations as this one. What HSE06 adds to the blank is taken from a blank with eight. No cell was tested for whether bonds still join the silica to the hafnia.", "check_against_measurements": "At this dose the method failed its check. With La, Al and Y, mean shifts from the blank were 0.165 V off, where predicting no shift gives 0.166, though the three came out in the measured order. From the stack with no layer, which wasn't the check's zero, they were 0.05 V off. The measured values were interpolated or scaled from other doses, and the other elements and quantities are unchecked at this one. No measured shift was compared for Tc. Measured with Y alone, in other stacks: −0.14 V for 0.1 nm of its oxide, and −0.22 V for 0.7 nm (Zheng et al., IEEE Transactions on Electron Devices, 2022).", "limits": "There is no silicon channel, gate metal or fixed charge, and the layer was put at the interface by hand. The potentials have no explicit long-range electrostatics. PET-MAD's energies favour large dipoles more than r²SCAN's do, so it probably exaggerates differences between layers. The slab's free faces can set its gap. The melt's height is fixed by an assumed volume for each oxide, which the added thickness mostly repeats.", "note": "This is one small glass. Its step scatters from glass to glass by 0.6 to 1.2 V, depending on the layer, so only the mean of many is a prediction. A state's shares are as the DFT code divides it among the atoms, and another division would give other shares.", "zero_of_the_shifts": "The blank only adds HfO₂ to HfO₂, which should shift nothing, yet its vacuum step lies 0.21 ± 0.05 V from that of the stack with no layer, for an unknown cause. So the zero of these shifts is unsure by about that much, and those from the blank were mostly more negative than the measured ones.", "threshold_shift_of_all_cells_V": {"mean": -0.266, "standard_error": 0.083, "cells": 114, "mean_from_the_stack_with_no_layer": -0.044}, "r2SCAN": {"vacuum_step_hafnia_less_silica_eV": -1.355, "slab_gap_eV": 0.95, "highest_filled_state_shares": {"Si": 0.01, "O": 0.94, "Hf": 0.04, "Y": 0.02, "Tc": 0.0}, "lowest_empty_state_shares": {"Si": 0.01, "O": 0.45, "Hf": 0.03, "Y": 0.0, "Tc": 0.52}, "threshold_shift_V": 0.343, "largest_force_left_eV_per_angstrom": 0.901, "dopants": {"Tc": {"effective_coordination_number": 4.35, "oxygen_bond_angstrom": 1.762, "share_of_its_oxygens_on_Si": 0.22, "share_of_its_oxygens_on_Hf": 0.56}, "Y": {"effective_coordination_number": 3.56, "oxygen_bond_angstrom": 2.168, "share_of_its_oxygens_on_Si": 0.71, "share_of_its_oxygens_on_Hf": 0.29}}, "Si_O_Si_bridges": 43, "oxygens_on_one_Si": 10, "O_O_bonds": 0}, "structure_from_the_learned_potentials": {"cell_angstrom": [10.5, 10.5, 29.0], "elements": "Si O Si Si Si O O O O Si O O Si O O O O O Si O O Si O O Si Si O Si O Si O O O O Si O O Si O Si O O O Si Si O Si Si Si O Si O O O Si O O O O O O O O Si O O O O O Si O O Hf O Hf O O O O O O Hf O O O Hf Hf O Hf O O Hf Hf Hf O O Hf O Hf O O Hf Hf Hf O Hf O O O Hf O O Hf Hf Hf O O O O O O Hf O O Hf O O O O O O O O O O Hf O O Hf Hf O O O O O O Y O O O Tc Tc O O O O O Y", "tags": "00001001110001000001110011011001110110111000011011000011100110111100100022121212221221212222211121112112212222112212212112211122222111111211111111111111111111", "positions_angstrom": [[8.664, 9.329, 6.439], [10.185, 8.838, 6.379], [7.684, 6.596, 6.292], [7.259, 2.282, 8.718], [8.013, 0.303, 13.457], [2.057, 10.131, 6.36], [5.978, 1.662, 7.925], [2.824, 5.534, 11.568], [4.808, 7.312, 12.254], [2.805, 2.372, 9.285], [9.453, 3.037, 5.446], [3.985, 9.291, 7.836], [4.941, 5.082, 6.466], [9.976, 10.217, 9.751], [10.035, 4.465, 7.695], [1.264, 8.725, 8.424], [8.048, 9.364, 7.96], [1.68, 3.224, 8.492], [7.469, 8.053, 8.759], [3.29, 2.172, 13.277], [3.656, 7.308, 9.818], [1.398, 9.781, 12.484], [6.226, 5.941, 5.949], [8.746, 0.332, 5.829], [5.286, 4.356, 9.381], [4.125, 6.404, 11.115], [8.416, 2.32, 7.603], [8.472, 10.309, 10.389], [4.168, 3.204, 9.503], [5.539, 1.998, 6.379], [4.389, 0.881, 6.108], [0.441, 6.11, 12.5], [10.395, 7.733, 10.515], [7.704, 1.152, 9.833], [3.386, 0.126, 7.15], [2.342, 1.929, 10.76], [0.618, 4.899, 10.173], [2.026, 5.938, 6.313], [8.676, 0.05, 11.988], [10.087, 7.446, 12.116], [6.784, 3.692, 9.331], [6.88, 1.986, 5.456], [7.811, 8.13, 5.691], [4.512, 8.522, 9.137], [0.859, 4.606, 8.609], [1.108, 0.853, 12.763], [1.988, 2.166, 12.315], [1.22, 8.806, 6.803], [1.285, 5.038, 11.658], [5.255, 5.322, 10.655], [9.922, 4.499, 6.066], [8.8, 5.603, 5.67], [1.813, 5.718, 7.914], [5.887, 7.891, 8.618], [2.902, 8.88, 14.928], [1.217, 3.591, 12.418], [6.78, 9.72, 13.524], [4.932, 5.23, 8.069], [3.539, 5.602, 5.847], [1.751, 9.542, 10.911], [3.765, 4.581, 15.424], [0.9, 5.006, 5.55], [4.807, 9.615, 10.296], [0.601, 9.042, 9.853], [7.755, 8.798, 10.226], [0.251, 8.744, 12.9], [4.967, 3.49, 6.155], [1.839, 7.519, 6.06], [2.791, 9.363, 13.312], [8.409, 1.913, 6.032], [7.998, 6.759, 7.907], [3.024, 1.074, 8.393], [6.214, 5.198, 22.028], [7.325, 3.448, 21.738], [6.861, 0.148, 19.196], [10.046, 10.445, 21.54], [7.61, 6.802, 18.773], [7.656, 1.699, 23.552], [0.507, 7.646, 18.969], [4.847, 1.695, 23.504], [10.046, 3.441, 21.536], [3.549, 10.445, 23.127], [0.711, 5.125, 19.89], [2.077, 10.444, 21.735], [7.327, 10.45, 21.739], [3.824, 6.178, 16.456], [0.962, 1.695, 22.017], [3.753, 7.295, 18.64], [0.964, 8.695, 22.02], [2.405, 8.696, 23.55], [2.404, 1.698, 23.543], [8.801, 3.445, 23.125], [0.963, 5.194, 22.018], [2.079, 2.69, 18.192], [8.641, 4.379, 19.053], [3.668, 1.947, 18.93], [6.214, 8.699, 22.026], [5.817, 5.178, 19.967], [9.475, 6.284, 19.368], [8.653, 1.043, 19.091], [4.798, 10.448, 21.544], [2.043, 6.332, 18.904], [7.454, 5.161, 17.376], [8.801, 10.447, 23.127], [7.658, 5.196, 23.554], [3.977, 2.68, 15.053], [10.099, 1.696, 23.497], [4.848, 5.197, 23.503], [2.076, 6.945, 21.736], [6.211, 1.698, 22.027], [7.458, 1.861, 13.392], [5.572, 1.393, 15.549], [3.55, 6.944, 23.128], [3.547, 3.445, 23.127], [9.649, 2.691, 19.452], [10.044, 6.944, 21.536], [4.847, 8.695, 23.5], [6.177, 3.635, 17.724], [2.404, 5.195, 23.549], [8.439, 4.321, 13.177], [9.599, 6.095, 17.405], [8.803, 6.946, 23.128], [7.657, 8.702, 23.554], [0.991, 2.019, 19.867], [4.991, 3.378, 19.269], [1.482, 8.773, 15.573], [4.796, 6.946, 21.543], [10.099, 5.193, 23.493], [4.796, 3.445, 21.545], [2.076, 3.447, 21.732], [10.099, 8.69, 23.496], [8.292, 2.837, 15.713], [9.151, 7.799, 15.385], [6.34, 8.823, 19.911], [6.16, 1.8, 19.93], [5.634, 7.025, 19.283], [5.032, 10.252, 17.995], [7.326, 6.949, 21.744], [9.201, 0.845, 16.737], [0.045, 7.884, 16.695], [1.848, 6.412, 16.955], [5.67, 6.269, 17.314], [7.421, 5.283, 15.368], [3.856, 10.077, 15.5], [8.936, 0.327, 14.785], [8.571, 7.264, 12.512], [7.509, 7.36, 14.309], [7.27, 0.275, 17.186], [6.173, 8.742, 15.914], [3.116, 4.479, 18.503], [7.501, 3.492, 14.287], [5.546, 10.277, 16.33], [10.008, 9.716, 17.284], [10.41, 2.383, 17.575], [3.817, 7.553, 15.05], [5.783, 3.671, 14.097], [2.615, 2.209, 16.35], [4.928, 9.395, 12.322]]}, "structure_after_r2SCAN": {"cell_angstrom": [10.5, 10.5, 29.0], "elements": "Si O Si Si Si O O O O Si O O Si O O O O O Si O O Si O O Si Si O Si O Si O O O O Si O O Si O Si O O O Si Si O Si Si Si O Si O O O Si O O O O O O O O Si O O O O O Si O O Hf O Hf O O O O O O Hf O O O Hf Hf O Hf O O Hf Hf Hf O O Hf O Hf O O Hf Hf Hf O Hf O O O Hf O O Hf Hf Hf O O O O O O Hf O O Hf O O O O O O O O O O Hf O O Hf Hf O O O O O O Y O O O Tc Tc O O O O O Y", "tags": "00001001110001000001110011011001110110111000011011000011100110111100100022121212221221212222211121112112212222112212212112211122222111111211111111111111111111", "positions_angstrom": [[8.664, 9.329, 6.439], [10.185, 8.838, 6.379], [7.684, 6.596, 6.292], [7.259, 2.282, 8.718], [7.488, 0.116, 13.299], [2.057, 10.131, 6.36], [5.978, 1.662, 7.925], [2.76, 5.509, 11.54], [4.636, 7.349, 12.286], [2.792, 2.367, 9.294], [9.453, 3.037, 5.446], [3.985, 9.291, 7.836], [4.941, 5.082, 6.466], [9.928, 10.178, 9.832], [10.035, 4.465, 7.695], [1.264, 8.725, 8.424], [8.048, 9.364, 7.96], [1.68, 3.224, 8.492], [7.469, 8.053, 8.759], [2.923, 1.823, 13.345], [3.631, 7.314, 9.816], [0.953, 9.792, 12.387], [6.226, 5.941, 5.949], [8.746, 0.332, 5.829], [5.267, 4.363, 9.394], [4.046, 6.395, 11.108], [8.416, 2.32, 7.603], [8.388, 10.294, 10.379], [4.144, 3.216, 9.542], [5.539, 1.998, 6.379], [4.389, 0.881, 6.108], [0.383, 6.146, 12.447], [10.291, 7.608, 10.333], [7.685, 1.147, 9.806], [3.386, 0.126, 7.15], [2.29, 1.896, 10.752], [0.562, 4.891, 10.157], [2.026, 5.938, 6.313], [8.403, 0.07, 11.978], [9.865, 7.312, 11.907], [6.758, 3.685, 9.342], [6.88, 1.986, 5.456], [7.811, 8.13, 5.691], [4.512, 8.522, 9.137], [0.859, 4.606, 8.609], [0.664, 0.872, 12.512], [1.756, 2.089, 12.266], [1.22, 8.806, 6.803], [1.218, 5.025, 11.64], [5.226, 5.357, 10.667], [9.922, 4.499, 6.066], [8.8, 5.603, 5.67], [1.813, 5.718, 7.914], [5.887, 7.891, 8.618], [1.919, 8.597, 14.862], [1.11, 3.577, 12.377], [6.348, 9.466, 13.198], [4.932, 5.23, 8.069], [3.539, 5.602, 5.847], [1.635, 9.419, 10.947], [2.663, 4.321, 15.052], [0.9, 5.006, 5.55], [4.738, 9.61, 10.308], [0.523, 8.965, 9.816], [7.733, 8.771, 10.221], [-0.232, 8.743, 12.64], [4.967, 3.49, 6.155], [1.839, 7.519, 6.06], [2.182, 9.377, 13.423], [8.409, 1.913, 6.032], [7.998, 6.759, 7.907], [3.024, 1.074, 8.393], [5.03, 4.646, 21.672], [6.142, 2.896, 21.382], [5.912, -0.398, 19.009], [8.863, 9.893, 21.184], [6.454, 6.321, 18.386], [6.473, 1.146, 23.196], [-0.627, 7.132, 18.739], [3.664, 1.143, 23.148], [8.862, 2.888, 21.18], [2.366, 9.893, 22.771], [-0.531, 4.524, 19.471], [0.894, 9.892, 21.379], [6.144, 9.898, 21.383], [2.679, 5.838, 16.183], [-0.222, 1.143, 21.661], [2.608, 6.789, 18.331], [-0.22, 8.143, 21.664], [1.222, 8.144, 23.194], [1.221, 1.146, 23.187], [7.618, 2.893, 22.769], [-0.22, 4.642, 21.662], [1.005, 2.21, 17.936], [7.416, 3.915, 18.584], [2.538, 1.448, 18.785], [5.031, 8.147, 21.67], [4.703, 4.61, 19.57], [8.301, 5.811, 18.996], [7.611, 0.725, 18.78], [3.614, 9.896, 21.188], [0.902, 5.826, 18.641], [6.346, 4.769, 16.905], [7.617, 9.895, 22.771], [6.475, 4.644, 23.198], [3.336, 2.537, 15.215], [8.916, 1.144, 23.141], [3.664, 4.644, 23.147], [0.892, 6.393, 21.38], [5.028, 1.146, 21.672], [6.756, 1.622, 13.249], [4.681, 0.722, 15.161], [2.367, 6.392, 22.772], [2.364, 2.893, 22.771], [8.599, 2.382, 19.126], [8.861, 6.392, 21.18], [3.664, 8.143, 23.144], [4.69, 3.095, 17.028], [1.221, 4.643, 23.193], [7.617, 4.17, 12.944], [8.438, 5.726, 17.034], [7.62, 6.393, 22.772], [6.474, 8.149, 23.198], [-0.148, 1.489, 19.547], [3.901, 2.82, 18.899], [0.441, 8.398, 15.316], [3.613, 6.393, 21.188], [8.916, 4.641, 23.137], [3.613, 2.893, 21.189], [0.893, 2.895, 21.376], [8.916, 8.138, 23.14], [7.189, 2.842, 15.631], [8.13, 7.629, 15.075], [5.272, 8.254, 19.601], [5.099, 1.287, 19.549], [4.502, 6.492, 18.966], [4.142, 9.784, 17.914], [6.142, 6.397, 21.388], [8.289, 0.386, 16.654], [-1.01, 7.496, 16.4], [0.692, 5.979, 16.693], [4.528, 5.788, 16.991], [6.424, 5.179, 14.967], [2.74, 9.588, 15.91], [8.276, 0.21, 14.688], [8.37, 6.906, 12.178], [6.818, 7.02, 13.604], [6.328, -0.334, 16.95], [5.058, 8.418, 15.39], [1.979, 3.999, 18.269], [6.65, 3.288, 14.005], [4.537, 9.827, 16.203], [9.114, 9.296, 17.207], [9.426, 2.011, 17.257], [2.774, 7.24, 14.845], [4.954, 3.443, 13.834], [1.817, 1.842, 16.162], [4.357, 9.512, 12.299]]}, "run_times": ["melt and quench of 2 cells with the learned potential PET-MAD, 64 runs (158 atoms): 2,080 to 5,128 s each on 4 vCPUs (AMD EPYC, Intel Xeon).", "r²SCAN relaxation, 128 runs (158 atoms): 125 to 677 s each on 16 vCPUs (AMD EPYC, Intel Xeon).", "HSE06 single point, 3 runs (158 atoms): 720 to 1,061 s each on 16 vCPUs (AMD EPYC)."]}